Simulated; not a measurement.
{"formula": "CrP2", "space_group": "C2/m", "property": "Bader charges", "method": {"name": "r²SCAN, with Bader's analysis of the density", "program": "our DFT code", "known_error": "In our tests on over 100 crystals, our DFT code's and VASP's mean charges of an element differed by 0.01 e in the median, and by about 0.3 e at most, in perchlorates, where our DFT code's match a calculation with all the electrons."}, "notes": ["Sites are numbered by element in the order of the structure's list, and are given only where an element's atoms differ by 0.05 e or more.", "A Bader charge is not an oxidation state: in a salt it's usually smaller, and in an alloy it also counts how the atoms share the space.", "Our own script averages the atoms' charges, and gives any maximum of the density on a bond between two like atoms of a non-metal or metalloid to those atoms.", "Electrons between the atoms, as in an electride, count as an atom's unless the density has a maximum there.", "The remaining notes are on the crystal's structure and ground state.", "The measured crystal that matches it was made under high pressure, and may be only metastable at normal pressure.", "A real form can lie above another if it is made at high pressure or temperature. DFT can also misrank two forms, as r²SCAN puts rutile above anatase, and hcp Co above bcc.", "r²SCAN puts the magnetic metals Cr, Fe and Co too low in energy beside many of their compounds, so one that has been made can seem unstable, most of all where that element is among its competing phases."], "caution": "The crystal's structure or ground state is in some doubt; see the notes after the results.", "structure": {"cell": {"a": 8.132, "b": 3.008, "c": 7.054, "beta": 119.44}, "sites": [["Cr", "4i", 0.1578, 0, 0.2047], ["P", "4i", 0.1447, 0, 0.5289], ["P", "4i", 0.3985, 0, 0.0963]], "relaxed_in": "r²SCAN", "starting_structure": "a measured one from the Crystallography Open Database"}, "values": {"mean_charges_e": {"Cr": 0.87, "P": -0.43}, "charges_of_unlike_sites_e": {"P1": -0.32, "P2": -0.54}, "mean_basin_volumes_Å3": {"Cr": 8.8, "P": 14.4}}, "ground_state": {"method": "r²SCAN", "program": "our DFT code", "energy_above_hull_meV_per_atom": 79, "magnetic_order": "none"}, "notes_on_the_results": {"notes": ["The remaining notes are on the crystal's structure and ground state.", "Another structure of this formula, one built by analogy with a form of CrSb₂, in space group Pnnm, lies 68 meV per atom below the crystal."]}, "run_times": {"this_property": ["Our DFT code, r²SCAN single point with Bader charges (6 atoms, 1,200 k-points): 20 s on 4 vCPUs (AMD EPYC)."]}}